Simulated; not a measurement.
{"formula": "LiNd6O4(BO3)3F2", "space_group": "C2/c", "property": "orbital make-up of the electronic states", "method": {"name": "r²SCAN, with Löwdin's projections of the states", "program": "our DFT code", "known_error": "In our tests on 61 crystals, our DFT code and VASP agreed within 0.05 eV on a centre and 1 point on a share nine times in ten, but another choice of orbitals often changes a share by 10 to 60% of itself, and typically moves a centre by 0.1 eV, or by 0.3 for an early metal's d and 0.7 for a metal's p."}, "notes": ["Our DFT code projects the states on free atoms' orbitals, made orthogonal by Löwdin's method, and our own script averages over energy, so counts and shares are approximate.", "A shell's centre is the mean energy of the middle 80% of its filled states, over all its element's atoms, and its marks are the means around their 10% and 90% points. Its count includes its share of the bonds, so a formally empty shell has one too.", "What a shell has below the lowest energy that is counted, as in the 2s bands of N, O and F, is left out, so its count can be short.", "Energies are from the valence-band top, and states are counted down to −12 eV. A shell may have gaps between its marks, so its centre is a mean and needn't be a level. Weight in a distant band can pull a mark far out, and the centre too.", "The shares of the highest filled and the lowest empty state are means over any states that are degenerate with them. Those within 0.3 eV can differ, since a flatter band nearby can outweigh that state.", "The rest of the states lies in shells that aren't named, such as most elements' outer s, or in no orbital, as between the atoms. Most metals' empty p shells aren't projected on, so their neighbours' counts and shares take in part of that weight.", "The d shell of Nd is wide enough to take in part of the neighbours' states, so its weight in the filled states can be too high.", "The remaining notes are on the crystal's structure and ground state.", "Nd is calculated as trivalent, with its 4f electrons held in the core, so their moment and levels are left out. Its PAW file is pslibrary's, regenerated with an added f projector that was set by agreement with VASP.", "The gap in r²SCAN is usually too narrow, but the 4f levels that are left out, above all Pr's and Tb's, can really lie inside a wide gap, and make the real one narrower still."], "values": {"filled_shells": {"Nd 5d": {"electrons_per_atom": 1.2, "centre_eV": -2.31, "lower_mark_eV": -4.8, "upper_mark_eV": -0.8}, "B 2p": {"electrons_per_atom": 1.0, "centre_eV": -4.01, "lower_mark_eV": -4.8, "upper_mark_eV": -2.8}, "O 2p": {"electrons_per_atom": 4.9, "centre_eV": -1.84, "lower_mark_eV": -4.7, "upper_mark_eV": -0.4}, "F 2p": {"electrons_per_atom": 5.6, "centre_eV": -3.93, "lower_mark_eV": -4.7, "upper_mark_eV": -3.0}}, "shares_within_0.3_eV_of_the_valence_band_top_percent": {"O 2p": 94, "Nd 5d": 3, "the rest": 3}, "shares_within_0.3_eV_of_the_conduction_band_bottom_percent": {"Nd 5d": 81, "O 2p": 11, "F 2p": 2, "B 2p": 2, "the rest": 4}, "shares_of_the_highest_filled_state_percent": {"O 2p": 96, "Nd 5d": 1, "the rest": 2}, "shares_of_the_lowest_empty_state_percent": {"Nd 5d": 83, "O 2p": 9, "F 2p": 3, "B 2p": 2, "the rest": 3}}, "structure": {"cell": {"a": 12.135, "b": 6.966, "c": 16.102, "beta": 104.74}, "sites": [["Li", "4e", 0, 0.0729, 0.25], ["Nd", "8f", 0.0485, 0.4275, 0.4007], ["Nd", "8f", 0.1359, 0.1003, 0.6128], ["Nd", "8f", 0.2173, 0.0846, 0.9057], ["B", "4e", 0, 0.7156, 0.25], ["B", "8f", 0.1778, 0.2623, 0.2491], ["O", "4e", 0, 0.5214, 0.25], ["O", "8f", 0.0236, 0.1843, 0.8271], ["O", "8f", 0.0952, 0.1981, 0.1796], ["O", "8f", 0.1047, 0.4216, 0.5595], ["O", "8f", 0.17, 0.2266, 0.3326], ["O", "8f", 0.229, 0.1406, 0.7607], ["O", "8f", 0.2307, 0.4157, 0.9388], ["F", "8f", 0.0682, 0.0861, 0.4566]], "relaxed_in": "r²SCAN", "starting_structure": "a calculated one from the Materials Project"}, "ground_state": {"method": "r²SCAN", "program": "our DFT code", "energy_above_hull_meV_per_atom": 0, "magnetic_order_without_4f_moments": "none"}, "run_times": {"this_property": ["Our DFT code, r²SCAN single point with density of states (50 atoms, 5×5×5 k-mesh, 10×10×10 k-mesh for the density of states): 8.3 min on 16 vCPUs (AMD EPYC)."]}}